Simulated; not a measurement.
{"formula": "CuZn2MnSe4", "space_group": "I-42m", "property": "electric field gradients and quadrupole couplings", "method": {"name": "r²SCAN", "program": "dft", "known_error": "In our tests on 74 crystals, none a known magnet or with a U, 83 quadrupole couplings lay typically 10% from the measured ones, but small ones can be far off, and in four salts with nearly degenerate d orbitals Fe's Mössbauer splittings were mostly 1.6 to 3 times too large."}, "notes": ["The gradients are for atoms at rest. Vzz is the tensor's principal value of largest size. A coupling is the size of eQVzz/h, for the isotope's tabulated quadrupole moment Q (Stone, IAEA, INDC(NDS)-0833, 2021).", "The gradients are those of the magnetic state, whose order, uneven filling of the orbitals or slight distortion can give a site a gradient or an asymmetry that the structure's symmetry forbids. Where it makes a site's atoms differ, the largest is given. An NQR line leaves out the hyperfine field of that order, which would split it.", "The remaining notes are on the crystal's structure and ground state.", "Without a U, r²SCAN can turn an insulating sulfide or selenide with moments into a metal, as r²SCAN did GaV₄S₈ in our tests, though most such metals had no gap in HSE06 either.", "r²SCAN can give a metal moments that are too large, or that the real one lacks, and can choose the wrong order."], "caution": "Some of these results are doubtful; see the notes after them.", "values": {"sites": {"Cu": {"Vzz_1e21_V_per_m2": 1.52, "asymmetry": 0.0, "Vzz_axis": "along c", "isotope": "63Cu", "quadrupole_coupling_size_MHz": 8.07, "highest_NQR_line_MHz": 4.03}, "Zn": {"Vzz_1e21_V_per_m2": -0.26, "asymmetry": 0.0, "isotope": "67Zn", "quadrupole_coupling_size_MHz": 0.759, "highest_NQR_line_MHz": 0.228}, "Mn": {"Vzz_1e21_V_per_m2": -0.5, "asymmetry": 0.0, "isotope": "55Mn", "quadrupole_coupling_size_MHz": 3.96, "highest_NQR_line_MHz": 1.19}, "Se": {"Vzz_1e21_V_per_m2": -2.34, "asymmetry": 0.7}}}, "structure": {"cell": {"a": 5.593, "c": 11.507}, "sites": [["Cu", "2a", 0, 0, 0], ["Zn", "4d", 0, 0.5, 0.25], ["Mn", "2b", 0, 0, 0.5], ["Se", "8i", 0.2436, 0.2436, 0.1247]], "relaxed_in": "r²SCAN", "starting_structure": "a calculated one from the Alexandria database"}, "ground_state": {"method": "r²SCAN", "program": "dft", "energy_above_hull_meV_per_atom": 39, "magnetic_order": "ferromagnetic"}, "notes_on_the_results": {"notes": ["By Löwdin's projections, Cu's d orbitals hold 9.70 electrons, and dxy + dx²−y² − (dxz + dyz)/2 − dz² is +0.07, with z along the axis of Vzz. These counts move charge from anions to cations, so they compare only between sites with like neighbours, and to about 0.03 electron. A positive imbalance makes Vzz more positive, but uneven p orbitals, which aren't counted, often outweigh it.", "At Zn, Mn and Se, a coarser mesh of k-points may change the gradient by up to a quarter, or by 0.04 × 10²¹ V/m² where it is small.", "The remaining notes are on the crystal's structure and ground state.", "The Mn ions lie on a symmetry axis and, by a rough count from the net moment, may have their d level partly filled. Uniform strains that split it led to no clearly lower state, but no run started from a Jahn–Teller distortion that alternates from ion to ion. So r²SCAN could have missed a gap that needs such a distortion, or an order of the orbitals or charges."]}, "run_times": {"this_property": ["r²SCAN single point with electric field gradients, 2 runs (8 atoms, spin-polarised): 54 s (1,024 k-points) and 95 s (2,304 k-points) on 16 vCPUs (AMD EPYC).", "r²SCAN single point (8 atoms, 600 k-points, spin-polarised): 2.1 min on 4 vCPUs (AMD EPYC).", "Together these used 48 vCPU-minutes."]}}